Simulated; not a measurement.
{"formula": "NbCuAuZn", "space_group": "P4mm", "property": "Bader charges", "method": {"name": "r²SCAN, with Bader's analysis of the density", "program": "our DFT code", "known_error": "In our tests on over 100 crystals, our DFT code's and VASP's mean charges of an element differed by 0.01 e in the median, and by about 0.3 e at most, in perchlorates, where our DFT code's match a calculation with all the electrons."}, "notes": ["A Bader charge is not an oxidation state: in a salt it's usually smaller, and in an alloy it also counts how the atoms share the space.", "Our own script averages the atoms' charges, and gives any maximum of the density on a bond between two like atoms of a non-metal or metalloid to those atoms.", "Electrons between the atoms, as in an electride, count as an atom's unless the density has a maximum there.", "The values leave out spin–orbit coupling."], "values": {"mean_charges_e": {"Nb": 0.9, "Cu": -0.48, "Au": -0.74, "Zn": 0.32}, "mean_basin_volumes_Å3": {"Nb": 14.9, "Cu": 13.6, "Au": 19.6, "Zn": 12.0}}, "structure": {"cell": {"a": 2.862, "c": 7.344}, "sites": [["Nb", "1a", 0, 0, 0], ["Cu", "1b", 0.5, 0.5, 0.249], ["Au", "1b", 0.5, 0.5, 0.7097], ["Zn", "1a", 0, 0, 0.451]], "relaxed_in": "r²SCAN", "starting_structure": "a calculated one from the Alexandria database"}, "ground_state": {"method": "r²SCAN", "program": "our DFT code", "energy_above_hull_meV_per_atom": 67, "magnetic_order": "none"}, "run_times": {"this_property": ["Our DFT code, r²SCAN single point with Bader charges (4 atoms, 3,468 k-points): 37 s on 4 vCPUs (AMD EPYC)."]}}